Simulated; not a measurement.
{"formula": "BaNbF6", "space_group": "P-1", "property": "altermagnetism and spin splitting", "method": {"name": "r²SCAN", "program": "dft", "known_error": "Its classing of a given order agreed with a second analysis for all 137 antiferromagnets in our tests, so it is as sure as the calculated order and structure."}, "notes": ["These values belong to the calculated collinear order, which may well not be the real one, and another order would have others.", "The remaining notes are on the crystal's structure and ground state.", "r²SCAN can choose the wrong magnetic order, or give one to a crystal that really has none."], "caution": "The crystal's structure or ground state is in some doubt; see the notes after the results.", "values": {"is_altermagnet": false, "largest_spin_moment_within_a_sphere_μB": 0.46}, "structure": {"cell": {"a": 4.82, "b": 4.842, "c": 5.17, "alpha": 83.63, "beta": 97.1, "gamma": 82.55}, "sites": [["Ba", "1a", 0, 0, 0], ["Nb", "1h", 0.5, 0.5, 0.5], ["F", "2i", 0.1668, 0.728, 0.5734], ["F", "2i", 0.26, 0.4397, 0.1693], ["F", "2i", 0.435, 0.1632, 0.739]], "relaxed_in": "r²SCAN", "starting_structure": "a calculated one from the Alexandria database"}, "ground_state": {"method": "r²SCAN", "program": "dft", "energy_above_hull_meV_per_atom": 33, "magnetic_order": "antiferromagnetic", "kind_of_order_is_decided_in_this_method": false}, "notes_on_the_results": {"notes": ["In the calculated order, spins are parallel out to 4.82 Å, and opposed in all of the Nb–Nb pairs at 4.84 Å and in all at 5.17 Å. The real crystal's pattern can be another.", "It isn't an altermagnet, since a translation takes one spin's atoms to the other's, which makes the two spins' bands the same at every k-point. None of the orders that were searched is one.", "The remaining notes are on the crystal's structure and ground state.", "The crystal's relaxation moved far from the starting structure.", "The magnetic order is undecided, since the lowest states are too close to rank with confidence.", "The gap depends on the order: in r²SCAN and on the same k-points, another state, with a net moment of 1.0 μB per formula unit, has a gap that is 0.08 eV narrower.", "Without a U, the gap in r²SCAN of a compound with moments on an open d shell can be several times too narrow."]}}